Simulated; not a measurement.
{"formula": "Ra2LuMoO6", "space_group": "Immm", "property": "effective masses", "method": {"name": "r²SCAN+U without spin–orbit coupling or phonons, as the bare bands' conductivity masses, averaged over each edge's carriers at 300 K", "program": "The DFT code and BoltzTraP2 26.3.1"}, "notes": ["A carrier's mass is the harmonic mean over directions.", "The distance to the next band is the least at one k-point, among the states within 0.1 eV of the edge.", "The masses are averaged over magnetic domains.", "Spin–orbit coupling on its heavy atoms can change the masses markedly.", "r²SCAN puts lutetium's filled 4f level too high, so it may form the valence top here or mix into it, where a real crystal's doesn't.", "The moments are held in their order, which a real crystal may have lost at 300 K. Another order, even of nearly the same energy, can halve or double a heavy mass.", "These masses can depend strongly on the U, and with the same U two codes differed by a quarter in one of our tests. Real carriers in such a crystal may hop as small polarons, which are left out.", "The remaining notes are on the crystal's structure and ground state.", "Nearly all the compounds of Ra from which the hull is built are copies of like elements' compounds, so a missing competing phase is likelier than usual.", "The gap in r²SCAN+U may be too narrow, but a U on Mo or W can also open a gap in a crystal that is really a metal.", "r²SCAN+U can choose the wrong magnetic order, or give one to a crystal that really has none.", "A U can give moments to a compound with one d electron that really has none, as it does the metal SrVO₃, and VO₂, whose ions really pair.", "With a U, an order of the d orbitals can distort a crystal far more than it really does."], "caution": "Some of these results are doubtful; see the notes after them.", "structure": {"cell": {"a": 5.908, "b": 5.971, "c": 8.48}, "sites": [["Ra", "4i", 0, 0, 0.2508], ["Lu", "2b", 0, 0.5, 0.5], ["Mo", "2d", 0.5, 0, 0.5], ["O", "4j", 0.5, 0, 0.2609], ["O", "8n", 0.233, 0.2626, 0]], "relaxed_in": "r²SCAN+U (U = 2.7 eV on Mo)", "starting_structure": "a guess, made by putting other elements into another crystal's structure, with its cell estimated from like compounds, by learned potentials and a fit to DFT's volumes"}, "values": {"electron_mass_mₑ": 0.92, "electron_masses_by_direction_mₑ": {"along b": 0.63, "along a": 0.68, "along c": 5.5}, "electron_density_of_states_mass_mₑ": 1.3, "effective_density_of_conduction_states_at_300_K_per_cm3": 3.6e+19, "distance_to_the_next_conduction_band_of_its_spin_eV": 0.44, "hole_mass_mₑ": 3.8, "hole_masses_by_direction_mₑ": {"along c": 2.7, "along b": 4.1, "along a": 5.6}, "hole_density_of_states_mass_mₑ": 4.8, "effective_density_of_valence_states_at_300_K_per_cm3": 2.6e+20, "distance_to_the_next_valence_band_of_its_spin_eV": 1.81}, "ground_state": {"method": "r²SCAN+U", "program": "dft", "energy_above_hull_meV_per_atom": 0, "magnetic_order": "antiferromagnetic"}, "notes_on_the_results": {"notes": ["The magnetic cell is twice as large as the crystal's primitive cell. That folds the bands, so the next band can be the same one, brought from another wavevector.", "The remaining notes are on the crystal's structure and ground state.", "The crystal's relaxation began in space group Fm-3m with 10 atoms in the primitive cell, and didn't keep that symmetry."], "on_the_method": {"known_error": "We have no test on magnets or on bands as narrow as its holes', whose masses depend strongly on the functional and the U, and whose real carriers often hop as small polarons."}}, "run_times": {"this_property": ["r²SCAN+U single point with band energies, 5 runs (20 atoms, 200 k-points, spin-polarised): from 96 s (bands at 57 k-points) to 4.5 min (bands at 320 k-points) on 16 vCPUs (Intel Xeon), summing to 16 min.", "BoltzTraP2, band interpolation and Boltzmann transport (20 atoms, 6 bands, 569 irreducible k-points): 7 s on 4 vCPUs (AMD EPYC).", "Together these used 4.4 vCPU-hours."]}}